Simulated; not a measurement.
{"formula": "Sr10TiRu4O20", "space_group": "I4/mmm", "property": "Bader charges", "method": {"name": "r²SCAN, with Bader's analysis of the density", "program": "our DFT code", "known_error": "In our tests on over 100 crystals, our DFT code's and VASP's mean charges of an element differed by 0.01 e in the median, and by about 0.3 e at most, in perchlorates, where our DFT code's match a calculation with all the electrons."}, "notes": ["Sites are numbered by element in the order of the structure's list, and are given only where an element's atoms differ by 0.05 e or more.", "A Bader charge is not an oxidation state: in a salt it's usually smaller, and in an alloy it also counts how the atoms share the space.", "Our own script averages the atoms' charges, and gives any maximum of the density on a bond between two like atoms of a non-metal or metalloid to those atoms.", "Electrons between the atoms, as in an electride, count as an atom's unless the density has a maximum there.", "The remaining notes are on the crystal's structure and ground state.", "Without a U, r²SCAN can turn an insulating oxide or halide with moments into a metal.", "r²SCAN can give a metal moments that are too large, or that the real one lacks, and can choose the wrong order."], "caution": "The crystal's structure or ground state is in some doubt; see the notes after the results.", "values": {"mean_charges_e": {"Sr": 1.6, "Ti": 2.32, "Ru": 1.83, "O": -1.28}, "charges_of_unlike_sites_e": {"O1": -1.34, "O2": -1.41, "O3": -1.34, "O4": -1.34, "O5": -1.34, "O6": -1.34, "O7": -1.17, "O8": -1.17}, "mean_basin_volumes_Å3": {"Sr": 16.3, "Ti": 6.7, "Ru": 10.2, "O": 13.4}}, "structure": {"cell": {"a": 3.89, "c": 63.335}, "sites": [["Sr", "4e", 0, 0, 0.0704], ["Sr", "4e", 0, 0, 0.129], ["Sr", "4e", 0, 0, 0.2708], ["Sr", "4e", 0, 0, 0.3294], ["Sr", "4e", 0, 0, 0.4712], ["Ti", "2a", 0, 0, 0], ["Ru", "4e", 0, 0, 0.1999], ["Ru", "4e", 0, 0, 0.4002], ["O", "4c", 0, 0.5, 0], ["O", "4e", 0, 0, 0.0314], ["O", "4e", 0, 0, 0.1675], ["O", "4e", 0, 0, 0.2323], ["O", "4e", 0, 0, 0.3678], ["O", "4e", 0, 0, 0.4327], ["O", "8g", 0, 0.5, 0.0997], ["O", "8g", 0, 0.5, 0.1999]], "relaxed_in": "r²SCAN", "starting_structure": "a calculated one from the Materials Project"}, "ground_state": {"method": "r²SCAN", "program": "our DFT code", "energy_above_hull_meV_per_atom": 5, "magnetic_order": "antiferromagnetic", "kind_of_order_is_decided_in_this_method": false}, "notes_on_the_results": {"notes": ["The remaining notes are on the crystal's structure and ground state.", "The magnetic order is undecided, since the lowest states are too close to rank with confidence.", "The Ru ions lie on a symmetry axis and, by a rough count from the net moment, may have their d level partly filled, and no run started from a Jahn–Teller distortion that alternates from ion to ion. So r²SCAN could have missed a gap that needs such a distortion, or an order of the orbitals or charges.", "The ground state leaves out spin–orbit coupling, which is strong on Ru, and can change or remove the moments, and with them the order and any gap."]}, "run_times": {"this_property": ["Our DFT code, r²SCAN single point with Bader charges (70 atoms, 169 k-points, spin-polarised): 5.2 min on 16 vCPUs (Intel Xeon)."]}}